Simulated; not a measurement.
{"material": "amorphous Ge₂₇Si₁₇As₁₃Te₄₃", "family": "chalcogenide glasses", "design": {"Ge": 27, "As": 13, "Sb": 0, "Si": 17, "Ga": 0, "chalcogens": {"Te": 100}}, "nominal_atomic_percent": {"Ge": 27, "Si": 17, "As": 13, "Te": 43.0}, "method": "A learned potential (a NEP fitted to r²SCAN-D3) cooled 16 melts of about 400 atoms from 1400 K at 0.5 K/ps in LAMMPS. The melts were cooled under 0.1 GPa, which was then released. The densities and neighbours are the potential's, at 300 K, over the 16 that stayed amorphous. The mean coordination counts an atom's neighbours, which lie within 1.18 times the sum of the covalent radii. The neighbours are counted in the same way. The rest are means over small cells, which the potential quenched faster. r²SCAN-D3 in the DFT code relaxed the atoms without spin, in a cell whose volume the potential had set, and HSE06 was run on the result. A gap lies between a cell's highest filled and lowest empty levels at Γ. The gap without tail states leaves about four orbitals per hundred atoms out of each band. The formation energy is from the elements' crystals, with no correction. The quench is many orders of magnitude faster than any real melt's, and the glass has no hydrogen or pores, so a deposited film may be denser or lighter. This composition may crystallise or unmix when it is really melted. In tests r²SCAN-D3 lowered the potential's resting cells by 20 to 75 meV/atom, so the potential's structures are approximate.", "check_against_measurements": {"summary": "This method's density was compared with 44 bulk chalcogenide glasses. It was 5% low on average and 12% low at worst, and a change between any two was off by 4.4% (root mean square). Between like glasses of one series it did no better than keeping the volume of an atom constant. The error follows the composition, for a reason that is unchecked. Ge–As–Se glasses with at most 25% Ge and at least 60% Se were 6 to 10% too light and GeS₂ 12%, while selenides with 33 to 40% Ge were within 2%, glasses with Ga within about 3%, and tellurides 0 to 5% too light. The number density is the same quantity over the known mean mass, so it has the same errors. No deposited film was compared, and nor was any gap, formation energy or coordination number.", "properties": {"density": {"bar": "met", "least_change_taken_as_resolved": "13%"}, "number density": {"bar": "met", "least_change_taken_as_resolved": "13%"}}}, "density_g_per_cm3": {"mean": 4.769, "standard_error": 0.013}, "atoms_per_nm3": {"mean": 32.273, "standard_error": 0.086}, "mean_coordination": {"mean": 3.048, "standard_error": 0.007}, "formation_energy_ev_per_atom": {"mean": 0.065, "standard_error": 0.006}, "r2scan_gap_ev": {"mean": 0.564, "standard_error": 0.074}, "r2scan_gap_without_tail_states_ev": {"mean": 1.13, "standard_error": 0.048}, "hse06_gap_ev": {"mean": 0.821, "standard_error": 0.099}, "hse06_gap_without_tail_states_ev": {"mean": 1.449, "standard_error": 0.054}, "each_glass_density_g_per_cm3": [4.698, 4.722, 4.781, 4.725, 4.808, 4.773, 4.785, 4.793, 4.722, 4.866, 4.807, 4.817, 4.806, 4.794, 4.727, 4.683], "neighbours": {"As": {"As": {"number": 0.442, "distance_angstrom": 2.502}, "Ge": {"number": 0.899, "distance_angstrom": 2.518}, "Si": {"number": 1.401, "distance_angstrom": 2.405}, "Te": {"number": 0.317, "distance_angstrom": 2.664}}, "Ge": {"As": {"number": 0.433, "distance_angstrom": 2.518}, "Ge": {"number": 0.861, "distance_angstrom": 2.542}, "Si": {"number": 0.277, "distance_angstrom": 2.431}, "Te": {"number": 2.17, "distance_angstrom": 2.714}}, "Si": {"As": {"number": 1.072, "distance_angstrom": 2.405}, "Ge": {"number": 0.44, "distance_angstrom": 2.431}, "Si": {"number": 0.608, "distance_angstrom": 2.357}, "Te": {"number": 1.877, "distance_angstrom": 2.548}}, "Te": {"As": {"number": 0.096, "distance_angstrom": 2.664}, "Ge": {"number": 1.362, "distance_angstrom": 2.714}, "Si": {"number": 0.742, "distance_angstrom": 2.548}, "Te": {"number": 0.033, "distance_angstrom": 2.938}}}, "small_cells": {"asked": 6, "relaxed": 6, "with_hse06": 6, "whose_relaxation_ended_early": 0, "with_crystalline_order": 0}, "run_times": ["a learned potential's quench at 0.5 K/ps in LAMMPS, 4 melts to a run, 4 runs (400 atoms): 4,410 to 7,422 s each on 4 vCPUs (AMD EPYC, Intel Xeon).", "a learned potential's quench of 6 small cells in LAMMPS (81 atoms): 242 s on 4 vCPUs (AMD EPYC).", "r²SCAN-D3 relaxation, 6 runs (77 to 81 atoms): 71 to 289 s each on 16 vCPUs (AMD EPYC, Intel Xeon).", "r²SCAN-D3 single point, 6 runs (77 to 81 atoms): 9 to 25 s each on 16 vCPUs (AMD EPYC, Intel Xeon).", "HSE06 single point, 6 runs (77 to 81 atoms): 24 to 39 s each on 16 vCPUs (AMD EPYC, Intel Xeon)."]}